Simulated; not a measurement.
{"formula": "Bi4GeTe7", "space_group": "P-3m1", "property": "the band gap in LAK, TASK, mTASK or HLE17, semilocal stand-ins for a hybrid", "method": {"name": "a meta-GGA made for gaps, starting from the crystal as relaxed in r²SCAN+rVV10", "program": "VASP 6.6.1", "settings": {"functional": "mTASK"}, "run_in": "mTASK", "in_general": "Each meta-GGA is self-consistent on the ground state's structure and magnetic order, without spin–orbit coupling. Against measured gaps, our mean signed errors for s–p semiconductors and for insulators over 4.5 eV were: TASK +0.1 and −0.5 eV, mTASK +0.4 and +0.5, LAK −0.2 and −2.4, HLE17 −0.3 and −1.7, and r²SCAN −0.6 and −2.5. All were low for oxides with empty d shells, and TASK averaged −0.7 in oxides and fluorides. VASP gives the levels, and our own scripts find the band edges. Any check in GPAW calls Libxc through a wrapper of our own for LAK and HLE17, and makes some of its PAW files afresh.", "caveats": ["With Tl, Pb or Bi, mTASK's gaps lay 1.0 eV over the measured ones on average in our six tests, partly for want of spin–orbit coupling.", "The real crystal has Ge and Bi partly mixed. This is an ordered model of it."]}, "notes": ["With Tl, Pb or Bi, mTASK's gaps lay 1.0 eV over the measured ones on average in our six tests, partly for want of spin–orbit coupling."], "structure": {"cell": {"a": 4.359, "c": 24.436}, "sites": [["Bi", "2d", "1/3", "2/3", 0.1523], ["Bi", "2d", "1/3", "2/3", 0.4159], ["Ge", "1a", 0, 0, 0], ["Te", "1b", 0, 0, 0.5], ["Te", "2c", 0, 0, 0.2231], ["Te", "2d", "1/3", "2/3", 0.6549], ["Te", "2d", "1/3", "2/3", 0.9329]], "relaxed_in": "r²SCAN+rVV10", "starting_structure": "a calculated one from the Materials Project"}, "values": {"band_gap_in_mTASK_in_eV": 1.12, "excess_of_the_least_direct_gap_over_the_band_gap_in_mTASK_in_eV": 0}, "notes_on_the_results": {"notes": ["Band gap in mTASK, by VASP, on the structure that r²SCAN+rVV10 gave: 1.12 eV, direct, at A.", "Band gap in r²SCAN+rVV10 itself, by our DFT code in the ground state: 0.79 eV, direct, at A."]}, "run_times": {"this_calculation": ["VASP, mTASK ground state and band-edge search (12 atoms, 98 k-points): 6.6 min on 16 vCPUs (AMD EPYC)."]}}